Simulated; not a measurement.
{"formula": "Ba3Ti4O9", "space_group": "C2", "property": "orbital make-up of the electronic states", "method": {"name": "r²SCAN+U (U = 1.4 eV on Ti), with Löwdin's projections of the states", "program": "our DFT code", "known_error": "In our tests on eleven compounds of Cr to Ni, VASP's U, which acts on other orbitals than our DFT code's, gave the d states 1 to 9 points more of the valence edge, in one made the lowest empty state another band's, and moved the d states' centre up by up to 0.4 eV and the anion's p down by up to 0.6 in the five where those were compared, while another choice of orbitals often changes a share by 10 to 60% of itself."}, "notes": ["Our DFT code projects the states on free atoms' orbitals, made orthogonal by Löwdin's method, and our own script averages over energy, so counts and shares are approximate.", "A shell's centre is the mean energy of the middle 80% of its filled states, over all its element's atoms, and its marks are the means around their 10% and 90% points. Its count includes its share of the bonds, so a formally empty shell has one too.", "What a shell has below the lowest energy that is counted, as in the 2s bands of N, O and F, is left out, so its count can be short.", "Energies are from the valence-band top, and states are counted down to −12 eV, or −17 for Ba 5p. A shell may have gaps between its marks, so its centre is a mean and needn't be a level. Weight in a distant band can pull a mark far out, and the centre too.", "The U lowers the filled states of the shell that it acts on and raises the empty ones, so these figures depend on its size.", "The shares of the highest filled and the lowest empty state are means over any states that are degenerate with them. Those within 0.3 eV can differ, since a flatter band nearby can outweigh that state.", "The rest of the states lies in shells that aren't named, such as most elements' outer s, or in no orbital, as between the atoms. Most metals' empty p shells aren't projected on, so their neighbours' counts and shares take in part of that weight.", "The empty d shell of Ba is projected on for the shares, and not for the counts.", "The d shell of Ba is wide enough to take in part of the neighbours' states, so its weight in the filled states can be too high.", "These states are calculated without spin–orbit coupling, which would split Ba 5p.", "The remaining notes are on the crystal's structure and ground state.", "r²SCAN+U can choose the wrong magnetic order, or give one to a crystal that really has none.", "A U can give moments to a compound with one d electron that really has none, as it does the metal SrVO₃, and VO₂, whose ions really pair.", "With a U, an order of the d orbitals can distort a crystal far more than it really does."], "caution": "The crystal's structure or ground state is in some doubt; see the notes after the results.", "values": {"filled_shells": {"Ba 5p": {"electrons_per_atom": 5.8, "centre_eV": -13.49, "lower_mark_eV": -14.0, "upper_mark_eV": -12.2}, "Ti 3d": {"electrons_per_atom": 2.2, "centre_eV": -3.47, "lower_mark_eV": -6.2, "upper_mark_eV": -0.2}, "O 2p": {"electrons_per_atom": 5.1, "centre_eV": -4.75, "lower_mark_eV": -6.2, "upper_mark_eV": -3.4}}, "shares_within_0.3_eV_of_the_valence_band_top_percent": {"Ti 3d": 82, "O 2p": 12, "Ba 5d": 4, "the rest": 2}, "shares_within_0.3_eV_of_the_conduction_band_bottom_percent": {"Ti 3d": 69, "Ba 5d": 17, "O 2p": 9, "the rest": 5}, "shares_of_the_highest_filled_state_percent": {"Ti 3d": 84, "O 2p": 12, "Ba 5d": 2, "the rest": 3}, "shares_of_the_lowest_empty_state_percent": {"Ti 3d": 75, "Ba 5d": 11, "O 2p": 9, "the rest": 4}}, "structure": {"cell": {"a": 9.868, "b": 5.655, "c": 8.401, "beta": 112.56}, "sites": [["Ba", "2a", 0, 0, 0], ["Ba", "4c", 0.0742, 0.5043, 0.731], ["Ti", "4c", 0.1588, 0.0116, 0.4824], ["Ti", "4c", 0.2198, 0.5019, 0.1551], ["O", "2a", 0, 0.5063, 0], ["O", "4c", 0.0576, 0.0009, 0.6664], ["O", "4c", 0.1999, 0.7495, 0.3267], ["O", "4c", 0.2056, 0.2644, 0.3409], ["O", "4c", 0.2495, 0.7617, 0.9952]], "relaxed_in": "r²SCAN+U (U = 1.4 eV on Ti)", "starting_structure": "a calculated one from the Open Quantum Materials Database"}, "ground_state": {"method": "r²SCAN+U", "program": "our DFT code", "energy_above_hull_meV_per_atom": 57, "magnetic_order": "antiferromagnetic"}, "notes_on_the_results": {"notes": ["The highest energy at which Ba 5p holds most of the states is −12.88 eV, and the next band begins 5.65 eV above that.", "The remaining notes are on the crystal's structure and ground state.", "The crystal's relaxation began in space group R-3m with 16 atoms in the primitive cell, and didn't keep that symmetry.", "The lowest calculated mixture of competing phases rests on the fitted energy of Ti, with which that metal's compounds are usually off by 0.1 eV for each of its atoms, and seldom by over 0.3. Alloys and other metal-rich compounds of Ti are left out in r²SCAN+U, and one of them might lower the mixture.", "The electrons with a U may settle in several states, and this is the lowest that a search found in this cell."]}, "run_times": {"this_property": ["Our DFT code, r²SCAN+U single point with density of states, 2 runs (32 atoms, 80 k-points, 420-point k-mesh for the density of states, spin-polarised): 11 to 12 min each on 16 vCPUs (AMD EPYC).", "Of these, the runs added for the analysis of the shells (methods run: r²SCAN+U) used 3.2 vCPU-hours.", "Of these, the runs added for the analysis of the band edges (methods run: r²SCAN+U) used 3.0 vCPU-hours.", "A calculation may also rest on runs that weren't added for it."]}}